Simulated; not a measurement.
{"formula": "CdSe2", "space_group": "Pa-3", "property": "phonon spectrum", "method": {"name": "harmonic phonons by finite displacements in r²SCAN+rVV10", "program": "The DFT code for the forces and phonopy 4.13 for the interpolation, with our own scripts for the force constants and sums", "known_error": "In our tests of r²SCAN on insulators without moments, the highest optical frequency at Γ, without any longitudinal shift, was typically 1.3% from the measured one (91 crystals) and the entropy at 298 K 1.2% (62), with nine in ten within about 6 and 4%, but one soft polar mode was 30% too low."}, "notes": ["The force constants are from frozen waves at 4 distinct wavevectors, on a superlattice that is at least 13 Å across.", "The LO–TO splitting is from Born charges and ε∞ found by perturbation theory with r²SCAN.", "The sums over the modes are given whether or not the crystal survives to each temperature, and leave out anharmonicity and thermal expansion.", "An instability between the calculated wavevectors could be missed, as could a weak one to a uniform strain.", "The Debye temperature is that of a Debye spectrum with the same mean frequency, and can lie far from the usual one, which rests on the sound waves.", "The dispersion's lines are in the reciprocal axes of the conventional cell, and run from Γ up to the wave that doubles the primitive cell. A point with * is interpolated, which is least sure for the lowest branches, and can make a real mode imaginary. At ζ = 0 the longitudinal modes have their shift for that direction."], "caution": "The crystal's structure or ground state is in some doubt; see the notes after the results.", "values": {"has_imaginary_modes": false, "highest_frequency_cm-1": 272, "optical_frequencies_at_gamma_cm-1": [41, 41, 41, 44, 44, 64, 69, 69, 69, 112, 117, 117, 117, 128, 128, 128, 134, 134, 134, 145, 145, 146, 146, 148, 148, 148, 156, 156, 156, 272, 272, 272, 272], "frequencies_at_zone_boundary_cm-1": {"X": [37, 37, 38, 38, 61, 61, 62, 62, 69, 69, 79, 79, 94, 94, 102, 102, 121, 121, 134, 134, 138, 138, 142, 142, 150, 150, 150, 150, 157, 157, 160, 160, 272, 272, 272, 272], "M": [44, 44, 44, 44, 58, 58, 58, 58, 84, 84, 84, 84, 97, 97, 97, 97, 117, 117, 117, 117, 137, 137, 137, 137, 156, 156, 156, 156, 161, 161, 161, 161, 272, 272, 272, 272], "R": [46, 46, 46, 46, 46, 46, 46, 46, 80, 80, 80, 80, 93, 93, 93, 93, 124, 124, 124, 124, 141, 141, 141, 141, 158, 158, 158, 158, 161, 161, 161, 161, 272, 272, 272, 272]}, "dispersion_cm-1": {"(ζ, 0, 0)": {"ζ = 0": [0, 0, 0, 41, 41, 41, 44, 44, 64, 69, 69, 71, 112, 117, 117, 126, 128, 128, 128, 134, 134, 145, 145, 146, 146, 147, 148, 148, 148, 156, 156, 169, 272, 272, 272, 272], "ζ = 1/4*": [23, 23, 40, 43, 47, 48, 51, 51, 63, 69, 71, 72, 106, 107, 114, 116, 119, 128, 129, 138, 139, 139, 140, 142, 146, 146, 152, 153, 155, 155, 155, 166, 272, 272, 272, 272], "ζ = 1/2": [37, 37, 38, 38, 61, 61, 62, 62, 69, 69, 79, 79, 94, 94, 102, 102, 121, 121, 134, 134, 138, 138, 142, 142, 150, 150, 150, 150, 157, 157, 160, 160, 272, 272, 272, 272]}, "(ζ, ζ, 0)": {"ζ = 0": [0, 0, 0, 41, 41, 41, 44, 44, 64, 69, 69, 71, 112, 117, 117, 126, 128, 128, 128, 134, 134, 145, 145, 146, 146, 147, 148, 148, 148, 156, 156, 169, 272, 272, 272, 272], "ζ = 1/4*": [30, 33, 38, 42, 48, 52, 59, 64, 67, 69, 76, 76, 97, 101, 108, 109, 120, 124, 127, 133, 138, 140, 141, 143, 146, 151, 154, 154, 154, 159, 159, 164, 272, 272, 272, 272], "ζ = 1/2": [44, 44, 44, 44, 58, 58, 58, 58, 84, 84, 84, 84, 97, 97, 97, 97, 117, 117, 117, 117, 137, 137, 137, 137, 156, 156, 156, 156, 161, 161, 161, 161, 272, 272, 272, 272]}, "(ζ, ζ, ζ)": {"ζ = 0": [0, 0, 0, 41, 41, 41, 44, 44, 64, 69, 69, 71, 112, 117, 117, 126, 128, 128, 128, 134, 134, 145, 145, 146, 146, 147, 148, 148, 148, 156, 156, 169, 272, 272, 272, 272], "ζ = 1/4*": [36, 36, 39, 39, 42, 53, 61, 61, 77, 80, 80, 84, 97, 97, 98, 109, 109, 118, 128, 128, 137, 140, 140, 149, 152, 152, 155, 155, 157, 159, 159, 160, 272, 272, 272, 272], "ζ = 1/2": [46, 46, 46, 46, 46, 46, 46, 46, 80, 80, 80, 80, 93, 93, 93, 93, 124, 124, 124, 124, 141, 141, 141, 141, 158, 158, 158, 158, 161, 161, 161, 161, 272, 272, 272, 272]}}, "density_of_states": {"bin_width_cm-1": 20, "percent_of_modes": [0, 5, 15, 7, 13, 9, 12, 24, 5, 0, 0, 0, 0, 11]}, "mean_frequency_cm-1": 124, "mean_frequency_by_element_cm-1": {"Cd": 87, "Se": 143}, "debye_temperature_of_the_mean_frequency_K": 238, "widest_gap_cm-1": 102, "branch_groups": [{"branches": 32, "range_cm-1": [0, 169], "kinetic_energy_percent": {"Se": 63, "Cd": 37}}, {"branches": 4, "range_cm-1": [271, 272], "kinetic_energy_percent": {"Se": 100}}], "zero_point_energy_meV_per_atom": 23.1, "vibrational_free_energy_meV_per_atom": {"50 K": 22, "100 K": 15, "200 K": -11, "298 K": -50, "600 K": -210, "1000 K": -483}, "vibrational_entropy_J_per_K_mol_atoms": {"50 K": 7.2, "100 K": 17.8, "200 K": 32.5, "298 K": 41.9, "600 K": 59.0, "1000 K": 71.7}, "isochoric_heat_capacity_J_per_K_mol_atoms": {"50 K": 11.3, "100 K": 18.9, "200 K": 23.0, "298 K": 24.0, "600 K": 24.7, "1000 K": 24.9}, "isochoric_specific_heat_at_298_K_J_per_g_K": 0.267, "mean_on_site_force_constant_N_per_m": {"Cd": 62, "Se": 116}, "rms_displacement_along_one_axis_at_298_K_Å": {"Cd": 0.135, "Se": 0.107}, "rms_displacement_along_one_axis_at_0_K_Å": {"Cd": 0.047, "Se": 0.044}}, "structure": {"cell": {"a": 6.639}, "sites": [["Cd", "4a", 0, 0, 0], ["Se", "8c", 0.397, 0.397, 0.397]], "relaxed_in": "r²SCAN+rVV10", "starting_structure": "a calculated one from the Materials Project"}, "ground_state": {"method": "r²SCAN+rVV10", "program": "dft", "energy_above_hull_meV_per_atom": 18, "magnetic_order": "none"}, "notes_on_the_results": {"notes": ["The optical frequencies at Γ are without the shift of the longitudinal modes, which takes none above the highest.", "The zone's boundary is listed only where a wave doubles the cell. The softest mode there has 64% of its kinetic energy on Cd and 36% on Se, and moves the atoms mostly across the wavevector. Cd moves furthest.", "The remaining notes are on the crystal's structure and ground state.", "At its size, the gap in r²SCAN+rVV10 is typically 20 to 40% too narrow, by our tests, and can be under half the real one."]}, "run_times": {"this_property": ["r²SCAN+rVV10 single point (12 atoms, 128 k-points): 15 s on 4 vCPUs (AMD EPYC).", "r²SCAN+rVV10 single point, 16 runs: from 17 s (12 atoms, 128 k-points) to 50 s (24 atoms, 64 k-points) on 16 vCPUs (AMD EPYC), summing to 9.0 min.", "r²SCAN DFPT permittivity and Born charges with their ground state (12 atoms, 5×5×5 k-mesh, further k-points of its own for the field's response): 85 s on 4 vCPUs (Intel Xeon 6975P-C).", "phonopy, phonon spectrum and thermal properties from given force constants (12 atoms): 2 s on 4 vCPUs (AMD EPYC).", "phonopy, phonon density of states from given force constants (12 atoms): 2 s on 4 vCPUs (AMD EPYC).", "phonopy, phonon dispersion from given force constants (12 atoms): 2 s on 4 vCPUs (AMD EPYC).", "Together these used 2.5 vCPU-hours."]}}